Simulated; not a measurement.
{"material": "amorphous SiO₂/largely crystalline HfO₂ with an oxide layer of 50% Sc and 50% Zr", "family": "dipole layers between amorphous silica and largely crystalline hafnia", "design": {"dopant": "Sc", "codopant": "Zr", "share": 50}, "added_cations_1e14_per_cm2": {"Sc": 3.63, "Zr": 3.63}, "method": "Learned potentials made this structure. NEP89 quenched the two films, and PET-MAD relaxed them, and then, with every mass set to 25 u, melted the middle of the stack at 5000 K, held it at 3200 K for 4.5 ps, cooled it to 1400 K in 9 ps and then to 100 K, and relaxed it. r²SCAN at 500 eV (PAW, Γ point, dipole correction) then relaxed it for up to 12 steps, towards 0.12 eV/Å. Atoms tagged 0 stayed where the potentials put them, and those tagged 2 moved as one body. The undoped stacks' and crystalline oxides' values were calculated beforehand in the DFT code, with the same PAW files. A threshold shift is the vacuum step of a blank, which is the same stack with a layer of HfO₂, less this stack's.", "check_against_measurements": "This method missed its check: for six elements, differences between mean shifts were 0.32 V off, where 0.25 was allowed and predicting no change gives 0.44. That supports a large change's direction, and not its size. The other quantities are unchecked. Measured with Sc alone, in other stacks: −0.05 V for a whole film of its oxide, with fixed charge taken out (Adachi et al., ECS Transactions 11(4), 157, 2007). No measured shift was compared for Zr.", "limits": "There is no silicon channel, gate metal or fixed charge, and the layer was put at the interface by hand. The potentials have no explicit long-range electrostatics. PET-MAD's energies favour large dipoles more than r²SCAN's do, so it probably exaggerates differences between layers. The slab's free faces can set its gap. The melt's height is fixed by an assumed volume for each oxide, which the added thickness mostly repeats.", "note": "This is one small glass. Its step scatters from glass to glass by 0.6 to 1.2 V, depending on the layer, so only the mean of many is a prediction. A state's shares are as the DFT code divides it among the atoms, and another division would give other shares.", "zero_of_the_shifts": "The blank only adds HfO₂ to HfO₂, which should shift nothing, yet its vacuum step lies 0.26 ± 0.05 V from that of the stack with no layer, for an unknown cause. So the zero of these shifts is unsure by about that much, and those from the blank were mostly more negative than the measured ones. This layer's mean shift is negative from the blank and positive from the stack with no layer, so the calculation doesn't show which way it moves a threshold.", "threshold_shift_of_all_cells_V": {"mean": -0.01, "standard_error": 0.059, "cells": 127, "mean_from_the_stack_with_no_layer": 0.251}, "r2SCAN": {"vacuum_step_hafnia_less_silica_eV": -1.65, "slab_gap_eV": 4.211, "highest_filled_state_shares": {"O": 0.94, "Si": 0.0, "Hf": 0.02, "Sc": 0.01, "Zr": 0.01}, "lowest_empty_state_shares": {"O": 0.4, "Si": 0.0, "Hf": 0.59, "Sc": 0.0, "Zr": 0.0}, "threshold_shift_V": 0.916, "largest_force_left_eV_per_angstrom": 0.092, "dopants": {"Sc": {"effective_coordination_number": 4.99, "oxygen_bond_angstrom": 2.078, "share_of_its_oxygens_on_Si": 0.44, "share_of_its_oxygens_on_Hf": 0.44}, "Zr": {"effective_coordination_number": 4.61, "oxygen_bond_angstrom": 2.037, "share_of_its_oxygens_on_Si": 0.53, "share_of_its_oxygens_on_Hf": 0.24}}, "Si_O_Si_bridges": 41, "oxygens_on_one_Si": 14, "O_O_bonds": 0}, "structure_from_the_learned_potentials": {"cell_angstrom": [10.5, 10.5, 29.0], "elements": "O O Si O O O O O O O Si O O O Si Si O O Si Si O O Si Si O O Si O Si Si O Si Si Si Si Si O Si Si O Si O Si O O O O O Si O O O O O O Si O O O O O O O Si O O Si O O O O O O Hf Hf Hf O O O Hf O O O O O Hf O O O Hf Hf Hf O O O Hf O O O O O Hf O O O O O O O Hf O O O O Hf O Hf O O Hf Hf O O O Hf O O O O O Hf O Hf Hf Hf Hf O Hf O O O Hf O Hf O Sc O O O Zr O Sc O O Zr O O Sc Zr O O Zr O O O Sc", "tags": "1010001011010010111101101000001110001111111110101111000010000010000101112211222121112211111212222121121221212212111112122111222222211112111222211111111111111111111111", "positions_angstrom": [[8.433, 8.768, 10.088], [10.096, 2.97, 6.113], [1.216, 10.069, 11.459], [10.276, 7.886, 8.236], [8.275, 9.634, 7.593], [0.673, 5.413, 7.355], [8.248, 5.137, 10.345], [6.567, 9.819, 5.448], [1.152, 6.423, 9.797], [2.251, 0.578, 12.252], [7.968, 6.648, 6.462], [9.759, 5.831, 14.345], [10.433, 0.871, 7.658], [6.603, 4.826, 8.454], [9.036, 7.166, 14.934], [10.237, 1.318, 6.103], [6.39, 10.242, 15.477], [7.557, 0.543, 11.054], [7.725, 1.815, 12.017], [1.526, 5.086, 10.577], [8.426, 7.992, 5.606], [3.851, 2.6, 11.195], [5.042, 3.414, 11.954], [3.906, 7.888, 8.012], [4.851, 7.356, 16.677], [9.047, 0.356, 5.479], [1.273, 0.52, 8.489], [5.052, 3.951, 6.633], [8.095, 9.594, 5.98], [8.754, 8.41, 8.545], [5.658, 4.542, 10.975], [5.155, 7.845, 10.64], [3.157, 2.741, 9.731], [2.573, 0.771, 5.949], [4.541, 2.48, 7.083], [5.128, 10.182, 6.113], [4.228, 7.02, 11.63], [1.897, 1.589, 13.487], [7.557, 9.456, 11.308], [9.401, 7.015, 16.531], [6.684, 5.324, 9.99], [7.429, 7.292, 14.843], [4.293, 3.04, 14.787], [2.603, 4.27, 9.712], [1.967, 5.522, 12.061], [2.347, 10.496, 7.384], [6.267, 2.444, 12.289], [4.578, 6.407, 7.863], [9.272, 3.901, 10.128], [0.153, 4.286, 10.876], [6.295, 6.863, 10.087], [8.675, 2.742, 11.072], [7.896, 7.128, 8.031], [5.435, 1.147, 6.795], [3.135, 2.264, 6.287], [9.962, 4.317, 7.075], [1.685, 8.609, 11.971], [4.354, 2.448, 8.69], [2.32, 7.533, 7.773], [6.473, 6.124, 6.105], [8.878, 5.3, 6.352], [1.109, 0.936, 5.268], [4.189, 8.454, 9.484], [0.96, 6.769, 8.249], [9.624, 3.639, 8.522], [4.681, 8.892, 6.998], [5.628, 5.337, 7.256], [1.894, 1.852, 9.245], [3.78, 10.468, 5.189], [8.055, 9.182, 12.804], [3.207, 1.87, 14.444], [1.128, 10.066, 9.808], [5.824, 5.56, 21.8], [7.079, 2.058, 23.382], [8.628, 3.77, 18.294], [6.117, 2.006, 19.67], [8.547, 5.562, 21.987], [5.825, 2.058, 21.799], [5.787, 0.309, 23.756], [3.592, 7.515, 18.36], [5.785, 7.315, 23.756], [1.995, 0.363, 20.008], [7.45, 1.916, 17.978], [7.515, 9.006, 18.053], [0.532, 3.81, 23.748], [9.663, 7.31, 22.274], [2.299, 9.173, 18.132], [9.917, 7.209, 20.078], [7.204, 3.741, 19.811], [3.428, 0.346, 18.576], [8.72, 0.207, 18.37], [7.081, 9.057, 23.382], [7.273, 0.273, 19.891], [3.299, 2.061, 21.996], [5.828, 9.055, 21.798], [9.662, 3.81, 22.274], [0.533, 0.31, 23.749], [7.174, 7.291, 19.896], [8.549, 9.059, 21.988], [4.731, 1.977, 18.141], [4.202, 7.69, 14.262], [4.411, 7.313, 22.286], [10.061, 2.024, 18.164], [8.229, 7.308, 23.805], [2.974, 3.81, 23.808], [4.68, 7.381, 20.108], [5.786, 3.812, 23.757], [10.267, 5.198, 18.063], [8.226, 3.81, 23.8], [1.824, 9.059, 23.381], [9.947, 3.761, 20.127], [0.532, 7.31, 23.749], [9.126, 0.536, 16.123], [4.77, 9.299, 18.251], [6.088, 5.52, 19.659], [10.012, 9.063, 18.265], [0.874, 2.084, 19.691], [0.575, 5.554, 21.792], [0.852, 3.904, 15.531], [1.825, 5.558, 23.38], [7.081, 5.56, 23.381], [3.767, 4.017, 16.031], [4.695, 0.382, 20.197], [5.716, 2.535, 15.241], [9.662, 0.311, 22.276], [3.297, 9.063, 21.996], [2.973, 0.311, 23.811], [3.298, 5.562, 21.994], [0.572, 2.058, 21.794], [8.228, 0.309, 23.803], [4.413, 0.311, 22.287], [9.963, 0.363, 20.09], [8.667, 7.354, 18.418], [0.896, 9.053, 19.665], [6.139, 9.065, 19.698], [4.414, 3.812, 22.284], [4.541, 5.464, 18.335], [3.607, 3.648, 18.231], [4.686, 3.676, 20.095], [0.574, 9.055, 21.794], [8.545, 2.059, 21.987], [1.826, 2.06, 23.38], [2.971, 7.31, 23.809], [0.808, 5.538, 19.74], [8.269, 1.504, 13.547], [7.306, 1.582, 15.678], [2.029, 3.926, 19.525], [0.749, 0.962, 14.534], [2.31, 6.302, 17.166], [0.026, 2.181, 16.148], [4.451, 3.966, 13.399], [0.559, 5.779, 16.234], [1.272, 2.937, 12.933], [1.96, 7.206, 19.721], [5.863, 8.418, 15.273], [7.589, 5.545, 18.142], [10.291, 10.452, 12.079], [3.641, 6.066, 15.673], [2.761, 7.271, 12.872], [8.821, 3.238, 16.258], [9.928, 8.445, 14.517], [9.455, 10.24, 13.86], [2.168, 1.946, 17.922], [1.976, 6.15, 14.513], [5.974, 9.054, 11.294], [0.755, 4.68, 13.539]]}, "structure_after_r2SCAN": {"cell_angstrom": [10.5, 10.5, 29.0], "elements": "O O Si O O O O O O O Si O O O Si Si O O Si Si O O Si Si O O Si O Si Si O Si Si Si Si Si O Si Si O Si O Si O O O O O Si O O O O O O Si O O O O O O O Si O O Si O O O O O O Hf Hf Hf O O O Hf O O O O O Hf O O O Hf Hf Hf O O O Hf O O O O O Hf O O O O O O O Hf O O O O Hf O Hf O O Hf Hf O O O Hf O O O O O Hf O Hf Hf Hf Hf O Hf O O O Hf O Hf O Sc O O O Zr O Sc O O Zr O O Sc Zr O O Zr O O O Sc", "tags": "1010001011010010111101101000001110001111111110101111000010000010000101112211222121112211111212222121121221212212111112122111222222211112111222211111111111111111111111", "positions_angstrom": [[8.448, 8.707, 10.081], [10.096, 2.97, 6.113], [1.262, 9.8, 11.294], [10.276, 7.886, 8.236], [8.275, 9.634, 7.593], [0.673, 5.413, 7.355], [8.261, 5.076, 10.365], [6.567, 9.819, 5.448], [1.16, 6.401, 9.787], [2.41, 0.25, 11.98], [7.968, 6.648, 6.462], [9.784, 5.396, 13.962], [10.433, 0.871, 7.658], [6.603, 4.826, 8.454], [9.126, 6.722, 14.637], [10.237, 1.318, 6.103], [6.547, 9.832, 15.482], [7.639, 0.49, 10.98], [7.849, 1.715, 11.989], [1.591, 5.059, 10.506], [8.426, 7.992, 5.606], [3.91, 2.578, 11.186], [5.145, 3.343, 11.922], [3.906, 7.888, 8.012], [5.132, 6.42, 16.499], [9.047, 0.356, 5.479], [1.273, 0.52, 8.489], [5.052, 3.951, 6.633], [8.095, 9.594, 5.98], [8.754, 8.41, 8.545], [5.682, 4.531, 10.984], [5.16, 7.838, 10.649], [3.172, 2.698, 9.739], [2.573, 0.771, 5.949], [4.541, 2.48, 7.083], [5.128, 10.182, 6.113], [4.3, 7.043, 11.72], [2.079, 1.255, 13.212], [7.551, 9.412, 11.248], [9.545, 6.45, 16.208], [6.705, 5.313, 9.992], [7.523, 6.981, 14.648], [4.472, 2.605, 14.622], [2.617, 4.221, 9.613], [2.15, 5.387, 11.97], [2.347, 10.496, 7.384], [6.398, 2.394, 12.222], [4.578, 6.407, 7.863], [9.315, 3.869, 10.138], [0.21, 4.275, 10.884], [6.308, 6.849, 10.112], [8.812, 2.672, 11.084], [7.896, 7.128, 8.031], [5.435, 1.147, 6.795], [3.135, 2.264, 6.287], [9.962, 4.317, 7.075], [1.651, 8.334, 11.86], [4.354, 2.448, 8.69], [2.32, 7.533, 7.773], [6.473, 6.124, 6.105], [8.878, 5.3, 6.352], [1.109, 0.936, 5.268], [4.158, 8.402, 9.505], [0.96, 6.769, 8.249], [9.624, 3.639, 8.522], [4.681, 8.892, 6.998], [5.628, 5.337, 7.256], [1.898, 1.792, 9.317], [3.78, 10.468, 5.189], [8.044, 9.03, 12.718], [3.447, 1.468, 14.097], [1.144, 9.91, 9.668], [6.122, 4.834, 21.513], [7.377, 1.332, 23.095], [8.879, 3.114, 18.109], [6.386, 1.295, 19.392], [8.846, 4.836, 21.7], [6.123, 1.333, 21.513], [6.085, -0.417, 23.47], [3.847, 6.764, 18.099], [6.084, 6.589, 23.469], [2.281, -0.353, 19.721], [7.728, 1.277, 17.756], [7.77, 8.285, 17.707], [0.83, 3.085, 23.461], [9.962, 6.584, 21.988], [2.583, 8.444, 17.875], [10.204, 6.534, 19.823], [7.454, 3.051, 19.594], [3.703, -0.375, 18.27], [8.986, -0.493, 18.033], [7.38, 8.331, 23.095], [7.558, -0.454, 19.564], [3.598, 1.335, 21.709], [6.126, 8.33, 21.511], [9.96, 3.084, 21.987], [0.831, -0.416, 23.462], [7.461, 6.612, 19.621], [8.847, 8.334, 21.701], [5.014, 1.263, 17.86], [4.221, 7.475, 14.385], [4.71, 6.587, 21.999], [10.336, 1.386, 17.868], [8.527, 6.583, 23.518], [3.272, 3.085, 23.521], [4.972, 6.739, 19.822], [6.084, 3.087, 23.47], [10.425, 4.696, 17.844], [8.525, 3.084, 23.513], [2.122, 8.333, 23.094], [10.22, 3.064, 19.844], [0.83, 6.584, 23.462], [9.335, 0.003, 15.84], [5.088, 8.582, 17.777], [6.354, 4.832, 19.404], [10.277, 8.362, 17.979], [1.144, 1.363, 19.397], [0.873, 4.828, 21.505], [0.968, 3.448, 15.236], [2.124, 4.832, 23.093], [7.379, 4.834, 23.094], [3.872, 3.419, 15.92], [4.984, -0.412, 19.874], [5.906, 2.13, 15.037], [9.961, -0.415, 21.989], [3.595, 8.337, 21.709], [3.271, -0.415, 23.524], [3.596, 4.836, 21.707], [0.87, 1.332, 21.507], [8.527, -0.417, 23.516], [4.711, -0.415, 22.0], [10.242, -0.33, 19.771], [8.939, 6.622, 18.154], [1.167, 8.353, 19.384], [6.406, 8.363, 19.363], [4.712, 3.087, 21.998], [4.715, 4.74, 18.256], [3.856, 2.924, 18.008], [4.947, 2.887, 19.851], [0.872, 8.33, 21.507], [8.843, 1.334, 21.7], [2.124, 1.334, 23.093], [3.27, 6.585, 23.522], [1.096, 4.872, 19.463], [8.409, 1.252, 13.465], [7.463, 1.136, 15.521], [2.256, 3.225, 19.246], [0.979, 0.577, 14.278], [2.522, 5.609, 16.961], [0.202, 1.708, 15.857], [4.574, 3.8, 13.433], [0.74, 5.284, 15.992], [1.452, 2.605, 12.666], [2.247, 6.513, 19.505], [5.98, 7.991, 15.426], [7.794, 4.849, 17.891], [10.362, 10.241, 11.928], [3.812, 5.46, 15.365], [2.792, 7.154, 12.917], [9.0, 2.712, 16.068], [10.035, 8.005, 14.23], [9.564, 9.852, 13.698], [2.459, 1.233, 17.68], [2.042, 5.786, 14.384], [5.961, 9.102, 11.202], [0.854, 4.339, 13.246]]}, "run_times": ["melt and quench of 2 cells with the learned potential PET-MAD, 64 runs (166 atoms): 2,042 to 5,586 s each on 4 vCPUs (AMD EPYC, Intel Xeon).", "r²SCAN relaxation, 128 runs (166 atoms): 121 to 901 s each on 16 vCPUs (AMD EPYC, Intel Xeon).", "HSE06 single point, 4 runs (166 atoms): 577 to 1,641 s each on 16 vCPUs (AMD EPYC, Intel Xeon)."]}